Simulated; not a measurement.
{"formula": "AgAlSe2", "space_group": "I-42d", "property": "point defect", "of": {"defect": "Ag vacancy"}, "method": {"name": "r²SCAN supercell at one k-point, searched from several starting structures in PBEsol, corrected for its size, and set against HSE06's band edges", "program": "VASP 6.6.1, with our DFT code for the band edges and the permittivity, and pydefect 0.10.1 for the correction", "known_error": "This sort of defect wasn't checked systematically, but donors' levels deeper than 0.1 eV were 0.4 eV from measured ones on average, and anion vacancies' 0.6 eV; formation energies were 0.5 eV off for Schottky and Frenkel pairs, nearly all in halides, and a like calculation of neutral oxygen vacancies was 0.8 eV off."}, "notes": ["Charges from +1 to −1 were calculated, in a supercell of 48 atoms whose images lie 11.0 Å apart. There, at one k-point, VASP relaxed six defect structures with PBEsol, and then, with r²SCAN, the best at each charge that the defect held. A relaxation stops, often at its first step in the second functional, once it is predicted to gain under 4 meV more in the first or 8 meV in the second, and that gain is counted. One that runs out of steps may have up to 50 meV left. The size correction (after Kumagai and Oba) uses a static permittivity of 8.2 to 8.6 by axis.", "The remaining notes are on the crystal's structure and ground state.", "r²SCAN puts Cu's and Ag's filled d levels too high, so such a compound's gap is typically 0.6 to 1.1 eV too narrow, and can close."], "values": {"host_band_gap_eV": 2.31, "stable_charges": [0, -1], "transition_levels": [{"charges": "0/-1", "above_valence_band_eV": 0.12, "below_conduction_band_eV": 2.19, "kind": "shallow acceptor"}], "formation_energy_with_fermi_level_at_valence_band_top_eV": {"0": 0.94, "-1": 1.06}, "formation_energy_with_fermi_level_in_mid_gap_eV": -0.09, "growth_for_these_energies": {"favours_the_defect": "most", "chemical_potentials_from_elements_at_0_K_eV": {"Ag": -0.45}, "in_equilibrium_with": ["elemental Se", "solid Al₂Se₃ from the Materials Project"]}, "opposite_growth": {"chemical_potentials_from_elements_at_0_K_eV": {"Ag": 0.0}, "in_equilibrium_with": ["elemental Ag"], "adds_to_formation_energy_eV": 0.45}}, "structure": {"cell": {"a": 6.001, "c": 10.935}, "sites": [["Ag", "4a", 0, 0, 0], ["Al", "4b", 0, 0, 0.5], ["Se", "8d", 0.2875, 0.25, 0.125]], "relaxed_in": "r²SCAN", "starting_structure": "a measured one from the Crystallography Open Database"}, "ground_state": {"method": "r²SCAN", "program": "our DFT code", "energy_above_hull_meV_per_atom": 0, "magnetic_order": "none"}, "notes_on_the_results": {"notes": ["Aligned by the mean electrostatic potential, HSE06's valence-band top lies 0.42 eV below r²SCAN's, and its conduction-band bottom 0.12 eV above r²SCAN's, whose gap is 1.76 eV with the supercell's settings. Unless it is said below, a deep level stays put while those edges move, so its depth changes by that edge's shift.", "The level (0/−1) is shallow: no deeper state of its hole was found by a search that began in PBEsol, and a hydrogen-like model with a calculated band mass of 0.65 free-electron masses binds it by roughly 0.12 eV.", "At a charge of −1, its 4 nearest Se (at first 2.66 Å away) move about 0.15 Å inwards.", "With the Fermi level less than 1.25 eV below the conduction-band bottom its energy is below zero, so it would form until it had pushed the Fermi level back."]}, "run_times": {"this_property": ["Our DFT code, r²SCAN single point (8 atoms, 75 k-points): 19 s on 4 vCPUs (Intel Xeon).", "Our DFT code, HSE06 single point with band energies (8 atoms, 75 k-points, bands at 2 k-points): 33 s on 16 vCPUs (Intel Xeon).", "Our DFT code, r²SCAN single point with band energies (8 atoms, 5×5×5 k-mesh, bands at 4 k-points): 10 s on 4 vCPUs (Intel Xeon).", "Our DFT code, r²SCAN DFPT Γ-point phonons, permittivity and Born charges with their ground state (8 atoms, 75 k-points, 672-point k-mesh for the field's response in a reduced basis): 12 min on 16 vCPUs (Intel Xeon).", "pydefect, finite-size charge corrections, 9 runs: 2 to 3 s each on 4 vCPUs (AMD EPYC), summing to 23 s.", "Its runs, timed or not, include those on the perfect crystal, and any on an element, but not those behind its hull of competing phases."]}}